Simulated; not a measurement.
{"formula": "Ta4Ru", "space_group": "I4/m", "property": "relaxed structure and formation energy", "method": {"name": "r²SCAN", "program": "dft", "known_error": "On alloys and other crystals with few anions or none in our tests, it missed measured formation enthalpies by 0.05 eV per atom and volumes by 1.5% on average. Its competing phases and elements may have used one too. Put on one zero, their energies agreed within 0.13 meV per atom in nine of ten, but about one magnetic run in fifty ended in another state."}, "notes": ["A learned potential took the relaxation's first steps, and DFT finished it. No distortion of lower symmetry was looked for, except any that an order of spins or orbitals brings, so the crystal may be unstable against one.", "The values with spin–orbit coupling rest on a further run, with no atom moved. All the others leave it out.", "The hull is built from a list of measured and predicted phases of these elements, in the same method. Most of those were relaxed by a learned potential and then loosely by DFT, which in a few left the potential's cell as it was.", "In our tests the cohesive energies of 22 transition metals missed by 0.4 eV per atom on average, and a compound carries its elements' errors in proportion.", "The states at the Fermi level are averaged over about 0.1 eV.", "The formation energy is relative to bcc Ta and hcp Ru.", "Our list of phases has no other structure of this formula, so none was compared."], "structure": {"cell": {"a": 7.291, "c": 3.2}, "sites": [["Ta", "8h", 0.2057, 0.4042, 0], ["Ru", "2a", 0, 0, 0]], "relaxed_in": "r²SCAN", "before_relaxation": {"source": "a calculated one from the Alexandria database", "space_group": "I4/m", "cell": {"a": 7.311, "c": 3.23}, "sites": [["Ta", "8h", 0.205, 0.4038, 0], ["Ru", "2a", 0, 0, 0]]}}, "values": {"formation_energy_eV_per_atom": -0.255, "energy_above_hull_meV_per_atom": 8, "cohesive_energy_eV_per_atom": 7.88, "band_gap_eV": 0.0, "states_at_fermi_level_per_eV_per_atom": 0.57, "unenhanced_sommerfeld_coefficient_mJ_per_K2_per_mol_of_atoms": 1.34, "density_g_per_cm3": 16.1, "volume_Å3_per_atom": 17.01, "magnetic_order": "none", "formation_energy_with_spin_orbit_eV_per_atom": -0.263, "band_gap_with_spin_orbit_eV": 0.0, "states_at_fermi_level_with_spin_orbit_per_eV_per_atom": 0.57, "dimensions_of_bonding": 3, "is_polar": false, "nearest_neighbours_Å": {"Ta–Ru": 2.77}, "neighbours": {"Ta": "3 Ru (2 at 2.77 and 1 at 3.31 Å) and 11 Ta (6 at 2.83 and 5 at 3.19 to 3.31 Å)", "Ru": "12 Ta (8 at 2.77 and 4 at 3.31 Å) and 2 Ru at 3.20 Å"}, "lowest_mixture_of_other_formulas": [{"formula": "Ta5Ru", "space_group": "C2/m", "share_of_atoms": 0.6, "formation_energy_eV_per_atom": -0.229, "structure_is_from": "Alexandria"}, {"formula": "Ta3Ru", "space_group": "P4/mmm", "share_of_atoms": 0.4, "formation_energy_eV_per_atom": -0.313, "structure_is_from": "Alexandria"}], "energy_above_that_mixture_meV_per_atom": 8}, "notes_on_the_results": {"notes": ["The relaxed crystal is itself among the listed phases, one from Alexandria.", "No lower state came from starting with parallel spins."]}, "run_times": {"relaxation_and_ground_state": ["The learned potential PET-MAD, first guess at the structure, which DFT may not use (5 atoms): 11 s on 4 vCPUs (AMD EPYC).", "r²SCAN single point, 5 runs (5 atoms): from 7 s (375 k-points, light settings) to 12 s (1,029 k-points) on 4 vCPUs (AMD EPYC), summing to 47 s.", "r²SCAN relaxation (5 atoms, 648 k-points, 5 steps): 13 s on 4 vCPUs (AMD EPYC).", "r²SCAN relaxation (5 atoms, 1,029 k-points, 5 steps): 7 s on 16 vCPUs (AMD EPYC).", "r²SCAN single point with band energies (5 atoms, 648 k-points, bands at 348 k-points): 18 s on 4 vCPUs (AMD EPYC).", "r²SCAN single point with density of states (5 atoms, 192 k-points, 1,536-point k-mesh for the density of states): 9 s on 4 vCPUs (AMD EPYC).", "r²SCAN+SOC single point with density of states (5 atoms, 192 k-points, 1,536-point k-mesh for the density of states): 9 s on 16 vCPUs (AMD EPYC).", "Together these used 11 vCPU-minutes."]}}